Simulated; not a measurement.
{"formula": "TlCeCu2Cl8", "space_group": "Cmmm", "property": "Bader charges", "method": {"name": "r²SCAN+U (U = 1 eV on Ce), with Bader's analysis of the density", "program": "our DFT code", "known_error": "In our tests on over 100 crystals, our DFT code's and VASP's mean charges of an element differed by 0.01 e in the median, and by about 0.3 e at most, in perchlorates, where our DFT code's match a calculation with all the electrons."}, "notes": ["Sites are numbered by element in the order of the structure's list, and are given only where an element's atoms differ by 0.05 e or more.", "A Bader charge is not an oxidation state: in a salt it's usually smaller, and in an alloy it also counts how the atoms share the space.", "Our own script averages the atoms' charges, and gives any maximum of the density on a bond between two like atoms of a non-metal or metalloid to those atoms.", "The values leave out spin–orbit coupling.", "The remaining notes are on the crystal's structure and ground state.", "r²SCAN binds monovalent Cu in halides too weakly against divalent Cu and the metal, by 0.3 to 0.5 eV for each Cu atom in our tests against measurement. So it makes the real CuCl, CuBr and CuI unstable, and halides with less Cu too stable.", "r²SCAN+U can choose the wrong magnetic order, or give one to a crystal that really has none."], "caution": "The crystal's structure or ground state is in some doubt; see the notes after the results.", "structure": {"cell": {"a": 7.617, "b": 9.852, "c": 9.31}, "sites": [["Tl", "2a", 0, 0, 0], ["Ce", "2d", 0, 0, 0.5], ["Cu", "4l", 0, 0.5, 0.1608], ["Cl", "4i", 0, 0.3279, 0], ["Cl", "4j", 0, 0.2564, 0.5], ["Cl", "8o", 0.238, 0, 0.283]], "relaxed_in": "r²SCAN+U (U = 1 eV on Ce)", "starting_structure": "a calculated one from the Alexandria database"}, "values": {"mean_charges_e": {"Tl": 0.81, "Ce": 2.22, "Cu": 0.89, "Cl": -0.6}, "charges_of_unlike_sites_e": {"Cl1": -0.57, "Cl2": -0.56, "Cl3": -0.64}, "mean_basin_volumes_Å3": {"Tl": 32.4, "Ce": 18.1, "Cu": 13.4, "Cl": 32.6}}, "ground_state": {"method": "r²SCAN+U", "program": "our DFT code", "energy_above_hull_meV_per_atom": 135, "magnetic_order": "antiferromagnetic"}, "notes_on_the_results": {"notes": ["The basins leave out 3% of the cell, where the density is under 0.001 electrons per bohr³.", "The remaining notes are on the crystal's structure and ground state.", "The crystal has moments on Cu, which has no U, and in our tests on such compounds the gap in r²SCAN+U was typically a third of HSE06's."]}, "run_times": {"this_property": ["Our DFT code, r²SCAN+U single point with Bader charges (24 atoms, 54 k-points, spin-polarised): 97 s on 16 vCPUs (AMD EPYC)."]}}